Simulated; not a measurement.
{"formula": "Fe2Rh5Ir5", "space_group": "P-1", "property": "Mössbauer parameters", "of": {"nucleus": "193Ir"}, "method": {"name": "r²SCAN", "program": "dft", "known_error": "These runs use the DFT code's usual PAW data, as the ground state did."}, "notes": ["The hyperfine field rests on the calculated magnetic order, leaves out its orbital and dipolar parts, which can be as large, and isn't given as a value. It has hardly been tested at this nucleus, and may be several times off.", "Spin–orbit coupling is left out, which can move the gradients at and beside Ir. In our tests it moved some heavy elements' by next to nothing, and Bi's in Bi₂Se₃ by over half.", "The gradients are those of the magnetic state, whose order, uneven filling of the orbitals or slight distortion can give a site a gradient or an asymmetry that the structure's symmetry forbids.", "The remaining notes are on the crystal's structure and ground state.", "r²SCAN puts the magnetic metals Cr, Fe and Co too low in energy beside many of their compounds, so one that has been made can seem unstable, most of all where that element is among its competing phases.", "r²SCAN can give a metal moments that are too large, or that the real one lacks, and can choose the wrong order."], "caution": "Some of these results are doubtful; see the notes after them.", "structure": {"cell": {"a": 4.654, "b": 4.661, "c": 8.903, "alpha": 94.7, "beta": 95.23, "gamma": 119.98}, "sites": [["Fe", "2i", 0.0879, 0.412, 0.2507], ["Rh", "1a", 0, 0, 0], ["Rh", "2i", 0.1618, 0.8302, 0.4998], ["Rh", "2i", 0.4175, 0.0788, 0.2497], ["Ir", "1h", 0.5, 0.5, 0.5], ["Ir", "2i", 0.2503, 0.2563, 0.7495], ["Ir", "2i", 0.3319, 0.6622, 0.9986]], "relaxed_in": "r²SCAN", "starting_structure": "a calculated one from the Alexandria database"}, "values": {"sites": {"Ir1": {"isomer_shift_mm_per_s": 0.67, "quadrupole_splitting_mm_per_s": -1.05, "Vzz_1e21_V_per_m2": -6.43, "asymmetry": 0.61, "Vzz_axis": "at 65° to its shortest bond (to Fe)", "contact_hyperfine_field_T": null}, "Ir2": {"isomer_shift_mm_per_s": 0.54, "quadrupole_splitting_mm_per_s": -0.47, "Vzz_1e21_V_per_m2": -2.79, "asymmetry": 0.75, "Vzz_axis": "at 77° to its shortest bond (to Rh)", "contact_hyperfine_field_T": null}, "Ir3": {"isomer_shift_mm_per_s": 0.54, "quadrupole_splitting_mm_per_s": 0.51, "Vzz_1e21_V_per_m2": 3.29, "asymmetry": 0.26, "Vzz_axis": "at 45° to its shortest bond (to Ir)", "contact_hyperfine_field_T": null}}, "mean_isomer_shift_mm_per_s": 0.56}, "ground_state": {"method": "r²SCAN", "program": "dft", "energy_above_hull_meV_per_atom": 29, "magnetic_order": "antiferromagnetic"}, "notes_on_the_results": {"notes": ["The parameters are for atoms at rest. Velocities are for the γ ray of 73 keV. The splitting has the sign of eQVzz, for the ground level's tabulated quadrupole moment Q of +751 mb (Stone, IAEA, INDC(NDS)-0833, 2021). A site's number counts its element's sites in the structure's order.", "At Ir1, a coarser mesh of k-points changes the quadrupole splitting by 0.09 mm/s.", "At Ir1 the calculation gives a contact hyperfine field of zero.", "At Ir2 the calculation gives a contact hyperfine field of size 14.8 T.", "At Ir3, a coarser mesh of k-points changes the quadrupole splitting by 0.08 mm/s.", "At Ir3 the calculation gives a contact hyperfine field of size 0.9 T.", "By Löwdin's projections in the DFT code, Ir1's d orbitals hold 7.88 electrons, and dxy + dx²−y² − (dxz + dyz)/2 − dz² is +0.02, with z along the axis of Vzz; Ir2's d orbitals hold 7.91 electrons, and dxy + dx²−y² − (dxz + dyz)/2 − dz² is −0.06, with z along the axis of Vzz; Ir3's d orbitals hold 7.88 electrons, and dxy + dx²−y² − (dxz + dyz)/2 − dz² is 0.00, with z along the axis of Vzz. These counts move charge from anions to cations, so they compare only between sites with like neighbours, and to about 0.03 electron. A positive imbalance makes Vzz more positive, but uneven p orbitals, which aren't counted, often outweigh it.", "The isomer shift is against Ir metal, from the density at the nucleus by a straight line that is fitted to the measured shifts of 7 sites. So few sites make the known error itself unsure, and five of them are complex ions, which we calculated in salts of our own choice."]}, "run_times": {"this_property": ["r²SCAN single point with electric field gradients (24 atoms, 576 k-points, spin-polarised): 6.1 min on 60 vCPUs (Intel Xeon).", "r²SCAN single point with electric field gradients on a coarser k-mesh as a check (24 atoms, 270 k-points, spin-polarised): 3.7 min on 16 vCPUs (Intel Xeon).", "r²SCAN single point (24 atoms, 360 k-points, spin-polarised): 4.3 min on 16 vCPUs (Intel Xeon).", "Together these used 8.2 vCPU-hours."]}}